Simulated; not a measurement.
{"formula": "C12H33F12N6NaO12Si2", "space_group": "P-1", "property": "spin–orbit splittings at the band edges", "method": {"name": "r²SCAN with spin–orbit coupling", "program": "dft", "known_error": "In our tests on 11 semiconductors with no atom heavier than tellurium, r²SCAN's split-off energies were typically 5% under the measured ones (in Carrier and Wei, arXiv:cond-mat/0403409), while its gaps are usually too narrow, and its spin splittings have had only one test against measurement (Sakano et al., arXiv:1205.3005)."}, "notes": ["The bands, and so the gap, were made self-consistent with spin–orbit coupling, with no atom moved.", "The crystal has an inversion, which with time reversal keeps every level twofold, so no band's spins are split.", "Coordinates of k are in the reciprocal axes of the conventional cell.", "The remaining notes are on the crystal's structure and ground state.", "The gap in r²SCAN+rVV10 is typically 20 to 30% too narrow, by our tests."], "values": {"r²SCAN_gap_without_the_coupling_eV": 4.9, "r²SCAN_gap_with_the_coupling_eV": 4.9, "valence_top_at": "near k = (−0.33, 0.33, 0.5)", "conduction_bottom_at": "zone-boundary point k = (0, 0.5, 0)", "valence_spin_splitting_meV": 0, "valence_spin_splitting_coefficient_α_eV_Å": 0, "conduction_spin_splitting_meV": 0, "conduction_spin_splitting_coefficient_α_eV_Å": 0}, "structure": {"cell": {"a": 5.467, "b": 10.868, "c": 11.7, "alpha": 107.8, "beta": 102.54, "gamma": 92.97}, "sites": [["Na", "1a", 0, 0, 0], ["Si", "2i", 0.3724, 0.9743, 0.7525], ["C", "2i", 0.0585, 0.7677, 0.2903], ["C", "2i", 0.044, 0.6761, 0.9622], ["C", "2i", 0.1464, 0.3999, 0.404], ["C", "2i", 0.1649, 0.2838, 0.6733], ["C", "2i", 0.2997, 0.5082, 0.3831], ["C", "2i", 0.32, 0.6595, 0.9729], ["O", "2i", 0.0388, 0.23, 0.0666], ["O", "2i", 0.0954, 0.4077, 0.0163], ["O", "2i", 0.2146, 0.2289, 0.575], ["O", "2i", 0.306, 0.6208, 0.4538], ["O", "2i", 0.2918, 0.39, 0.7572], ["O", "2i", 0.4047, 0.4731, 0.2935], ["N", "2i", 0.2213, 0.2708, 0.3472], ["N", "2i", 0.2393, 0.8541, 0.403], ["N", "2i", 0.4527, 0.7676, 0.9498], ["H", "1c", 0, 0.5, 0], ["H", "2i", 0.0081, 0.1769, 0.7713], ["H", "2i", 0.0549, 0.6022, 0.6345], ["H", "2i", 0.1518, 0.6881, 0.2436], ["H", "2i", 0.1276, 0.1995, 0.3681], ["H", "2i", 0.1444, 0.8942, 0.4698], ["H", "2i", 0.1745, 0.4154, 0.5023], ["H", "2i", 0.1859, 0.2474, 0.2529], ["H", "2i", 0.3332, 0.9278, 0.3848], ["H", "2i", 0.3368, 0.5673, 0.9059], ["H", "2i", 0.365, 0.7993, 0.4372], ["H", "2i", 0.3601, 0.2445, 0.0502], ["H", "2i", 0.4111, 0.272, 0.3812], ["H", "2i", 0.3707, 0.7773, 0.8652], ["H", "2i", 0.4094, 0.6579, 0.0652], ["H", "2i", 0.4316, 0.4352, 0.7266], ["H", "2i", 0.4528, 0.8543, 0.0167], ["F", "2i", 0.1142, 0.9684, 0.6416], ["F", "2i", 0.2, 0.0085, 0.8598], ["F", "2i", 0.3028, 0.8113, 0.7265], ["F", "2i", 0.3709, 0.025, 0.1331], ["F", "2i", 0.4557, 0.1339, 0.7824], ["F", "2i", 0.4534, 0.0615, 0.354]], "relaxed_in": "r²SCAN+rVV10", "starting_structure": "a measured one from the Crystallography Open Database"}, "ground_state": {"method": "r²SCAN+rVV10", "program": "dft", "energy_above_hull_meV_per_atom": 88, "magnetic_order": "none"}, "notes_on_the_results": {"notes": ["Without the coupling, neither edge is a threefold level that lies clear of the other bands, so no split-off energy is given."]}, "run_times": {"this_property": ["r²SCAN single point, 2 runs (78 atoms): 12 s (16 k-points) and 30 s (72 k-points) on 16 vCPUs (AMD EPYC).", "r²SCAN single point with band energies, 2 runs (78 atoms, 16 k-points): 24 s (bands at 31 k-points) and 41 s (bands at 82 k-points) on 16 vCPUs (AMD EPYC).", "r²SCAN+SOC single point with band energies (78 atoms, 16 k-points, with a search for the band edges over many further k-points): 44 s on 16 vCPUs (AMD EPYC).", "Together these used 40 vCPU-minutes."]}}